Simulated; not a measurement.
{"material": "amorphous Nb₀.₆Ta₀.₄O₂.₅ on Si", "family": "amorphous insulators on silicon, germanium and other cubic channels", "design": {"channel": "Si", "host": "Nb", "guest": "Ta", "share": 0.4, "nitrogen": 0}, "what": "one periodic stack of amorphous Nb₀.₆Ta₀.₄O₂.₅ and Si(001), with two interfaces", "formula": "Nb18Ta12O91Si88", "method": "A stack is periodic, with two abrupt interfaces on Si(001), and has no native oxide, interlayer, hydrogen or fixed charge. The insulator has just enough extra anions to take the electrons of the faces' cut bonds. The insulator was melted and quenched between the faces by the learned potential PET-MAD, with every mass set to 25 u, under restraints that keep the channel whole, its back bonds free of anions, the anions apart and the film unpolarised. Then r²SCAN relaxed it for up to about eight steps at one k-point, with the channel's inner planes held, and lined up the two sides by the potentials at their atoms. The insulator's edges are medians over 6 cells of the glass alone, which PET-MAD quenched and r²SCAN relaxed. They are from PBE0 with 1/ε∞ of exact exchange, in one snapshot of PET-MAD's zero-point and 300 K vibrations. The channel's edges are HSE06's at r²SCAN's lattice, with the valence edge raised as spin–orbit coupling raises r²SCAN's. The code is our DFT code, but for the channel's lattice and spin–orbit shift and the glass's ε∞, which are VASP's.", "check_against_measurements": {"summary": "This method failed its check, against internal photoemission from one group on 12 channels and photoemission from seven groups on silicon. Between channels, a change in the insulator's conduction edge over the channel's valence edge was 0.68 eV off (root mean square), where 0.5 was allowed and predicting no change gives 0.70. A change of insulator was 0.69 eV off for electrons, against 0.64, and 0.87 for holes, against 0.92. Without silica, both were about twice as far off as predicting no change. Against internal photoemission, the conduction edges of insulators other than silica lay 0.5 eV too low on silicon, on average, and 0.5 eV too high on germanium. Barriers for holes were 0.7 eV too high on average, and Al₂O₃'s and HfO₂'s on silicon 0.9 to 2.3 eV too high. Nine of the alloy channels weren't compared, SiGe among them. The channel's gap, which the barrier for electrons subtracts, is unchecked, as are the density, the permittivity and the bonds.", "properties": {}}, "caveats": ["The potential feels no long-range field, and it sets where the ions near the interface end up, and so the interface's dipole. Melting eight pairs again in r²SCAN moved their mean barriers by up to 0.7 eV, and the standard errors leave that out.", "A stack has a gap if r²SCAN gives it over 0.3 eV at its one k-point. The others are averaged in, and the mean is unsound if they are the majority.", "By our own rule, a cell is partly crystallised if its cations' strongest Bragg peak is over half a perfect crystal's. Glassy ones have 0.15 to 0.4 of it, and some lie between.", "The hybrid's gaps of these glasses can miss those of real films by about 2 eV either way. Silica's is 9.9 eV against a measured 8.9 (Afanas'ev and Stesmans, 2000)."], "this_stack": {"electron_barrier_ev": 0.827, "hole_barrier_ev": 3.111, "r2scan_gap_at_one_k_point_ev": 1.047}, "mean_of_all_stacks": {"electron_barrier_ev": 0.249, "hole_barrier_ev": 3.689, "percent_with_a_gap": 60.0}, "partly_crystallised": false, "strongest_bragg_peak_of_the_cations": 0.367, "mean_atom_of_the_channel_faces": {"bonds_to_insulator_anions": 2.0, "bonds_to_insulator_cations": 0.0, "bonds_along_the_face": 0.0, "share_with_under_four_bonds": 0.0}, "largest_force_left_ev_angstrom": 0.098, "quench_ps": 13.8, "structure_from_learned_potential": {"lattice_angstrom": [[10.88, 0.0, 0.0], [0.0, 10.88, 0.0], [0.0, 0.0, 33.34]], "sites_fractional": [["Si", 0.0115, 0.0277, 0.4055], ["Si", 0.2259, 0.2218, 0.4052], ["Si", 0.0043, 0.461, 0.4128], ["Si", 0.2644, 0.7915, 0.4141], ["Si", 0.4926, 0.9722, 0.4028], ["Si", 0.7846, 0.2673, 0.4097], ["Si", 0.5027, 0.5267, 0.4133], ["Si", 0.7156, 0.7268, 0.4068], ["Si", 0.1258, 0.3658, 0.3639], ["Si", 0.3788, 0.1218, 0.3676], ["Si", 0.1213, 0.8785, 0.369], ["Si", 0.364, 0.6322, 0.371], ["Si", 0.623, 0.3774, 0.3745], ["Si", 0.8752, 0.1315, 0.3632], ["Si", 0.6222, 0.8617, 0.3609], ["Si", 0.8817, 0.6178, 0.375], ["Si", 0.9998, 0.2503, 0.323], ["Si", 0.2495, 0.9993, 0.3267], ["Si", 0.9974, 0.7464, 0.3296], ["Si", 0.2503, 0.5017, 0.3276], ["Si", 0.5034, 0.2535, 0.3289], ["Si", 0.7491, 0.9986, 0.3255], ["Si", 0.4895, 0.7413, 0.3246], ["Si", 0.7514, 0.4992, 0.3302], ["Si", 0.125, 0.125, 0.2855], ["Si", 0.375, 0.375, 0.2855], ["Si", 0.125, 0.625, 0.2855], ["Si", 0.375, 0.875, 0.2855], ["Si", 0.625, 0.125, 0.2855], ["Si", 0.875, 0.375, 0.2855], ["Si", 0.625, 0.625, 0.2855], ["Si", 0.875, 0.875, 0.2855], ["Si", 0.0, 0.0, 0.2447], ["Si", 0.25, 0.25, 0.2447], ["Si", 0.0, 0.5, 0.2447], ["Si", 0.25, 0.75, 0.2447], ["Si", 0.5, 0.0, 0.2447], ["Si", 0.75, 0.25, 0.2447], ["Si", 0.5, 0.5, 0.2447], ["Si", 0.75, 0.75, 0.2447], ["Si", 0.125, 0.375, 0.2039], ["Si", 0.375, 0.125, 0.2039], ["Si", 0.125, 0.875, 0.2039], ["Si", 0.375, 0.625, 0.2039], ["Si", 0.625, 0.375, 0.2039], ["Si", 0.875, 0.125, 0.2039], ["Si", 0.625, 0.875, 0.2039], ["Si", 0.875, 0.625, 0.2039], ["Si", 0.0, 0.25, 0.1632], ["Si", 0.25, 0.0, 0.1632], ["Si", 0.0, 0.75, 0.1632], ["Si", 0.25, 0.5, 0.1632], ["Si", 0.5, 0.25, 0.1632], ["Si", 0.75, 0.0, 0.1632], ["Si", 0.5, 0.75, 0.1632], ["Si", 0.75, 0.5, 0.1632], ["Si", 0.125, 0.125, 0.1224], ["Si", 0.375, 0.375, 0.1224], ["Si", 0.125, 0.625, 0.1224], ["Si", 0.375, 0.875, 0.1224], ["Si", 0.625, 0.125, 0.1224], ["Si", 0.875, 0.375, 0.1224], ["Si", 0.625, 0.625, 0.1224], ["Si", 0.875, 0.875, 0.1224], ["Si", 0.999, 0.0016, 0.0808], ["Si", 0.251, 0.2532, 0.0816], ["Si", 0.0006, 0.5005, 0.0813], ["Si", 0.2525, 0.7479, 0.0801], ["Si", 0.5012, 0.9995, 0.0809], ["Si", 0.7498, 0.2508, 0.0803], ["Si", 0.4977, 0.5012, 0.08], ["Si", 0.7474, 0.7528, 0.0822], ["Si", 0.1266, 0.3795, 0.0402], ["Si", 0.3851, 0.1342, 0.0413], ["Si", 0.1287, 0.8751, 0.0406], ["Si", 0.3726, 0.6248, 0.0364], ["Si", 0.6272, 0.3769, 0.0391], ["Si", 0.8741, 0.1286, 0.0386], ["Si", 0.6222, 0.873, 0.0394], ["Si", 0.879, 0.6325, 0.0429], ["Si", 0.0276, 0.2322, 0.0006], ["Si", 0.2384, 0.0267, 0.0057], ["Si", 0.9799, 0.7748, 0.0005], ["Si", 0.264, 0.4791, 0.9953], ["Si", 0.4824, 0.2781, 0.9962], ["Si", 0.7669, 0.9796, 0.0004], ["Si", 0.5244, 0.7249, 0.9967], ["Si", 0.7378, 0.5273, 0.0036], ["Nb", 0.6362, 0.9865, 0.6704], ["Ta", 0.4542, 0.9759, 0.7652], ["O", 0.7609, 0.8137, 0.7938], ["O", 0.5375, 0.9368, 0.7152], ["O", 0.3674, 0.1236, 0.6614], ["O", 0.1292, 0.1227, 0.9941], ["O", 0.5174, 0.2482, 0.9497], ["O", 0.1626, 0.9252, 0.5257], ["O", 0.8908, 0.106, 0.9133], ["O", 0.2206, 0.7287, 0.5707], ["O", 0.0246, 0.1207, 0.8494], ["Ta", 0.4984, 0.2385, 0.8923], ["O", 0.1914, 0.2055, 0.7171], ["O", 0.2719, 0.2943, 0.4444], ["O", 0.892, 0.62, 0.8885], ["O", 0.2216, 0.5123, 0.8286], ["O", 0.699, 0.1151, 0.7075], ["O", 0.1215, 0.1214, 0.4194], ["O", 0.1845, 0.2536, 0.7966], ["O", 0.8815, 0.6144, 0.7641], ["O", 0.7995, 0.0119, 0.8424], ["O", 0.7197, 0.967, 0.5108], ["Nb", 0.9568, 0.9913, 0.8229], ["O", 0.2777, 0.9829, 0.6017], ["O", 0.0457, 0.0327, 0.772], ["Ta", 0.8079, 0.4626, 0.7755], ["O", 0.0193, 0.7239, 0.9569], ["Nb", 0.0012, 0.2255, 0.9016], ["O", 0.9034, 0.6995, 0.6842], ["O", 0.0128, 0.8467, 0.8438], ["O", 0.8646, 0.3444, 0.8874], ["O", 0.6132, 0.6274, 0.4242], ["Ta", 0.2557, 0.0095, 0.9098], ["O", 0.9259, 0.9927, 0.4444], ["O", 0.5048, 0.9163, 0.6383], ["Ta", 0.9416, 0.8301, 0.6487], ["O", 0.6051, 0.1181, 0.6335], ["O", 0.1026, 0.4785, 0.4502], ["Nb", 0.9851, 0.5699, 0.7154], ["O", 0.1054, 0.3787, 0.876], ["O", 0.6329, 0.7904, 0.57], ["O", 0.4771, 0.7629, 0.9517], ["O", 0.199, 0.487, 0.5907], ["O", 0.5961, 0.6264, 0.7431], ["O", 0.4058, 0.1641, 0.7417], ["O", 0.3066, 0.9889, 0.9628], ["Nb", 0.4324, 0.5702, 0.7464], ["O", 0.4991, 0.8267, 0.7897], ["O", 0.4443, 0.5347, 0.8015], ["O", 0.7548, 0.1742, 0.4471], ["O", 0.8762, 0.8799, 0.9928], ["O", 0.0857, 0.5446, 0.6671], ["O", 0.5792, 0.082, 0.7808], ["Nb", 0.2206, 0.5055, 0.8905], ["O", 0.1197, 0.9057, 0.9102], ["O", 0.2527, 0.7266, 0.6554], ["O", 0.1633, 0.1537, 0.9116], ["O", 0.7843, 0.9077, 0.6551], ["O", 0.0041, 0.7071, 0.6118], ["O", 0.3453, 0.706, 0.7321], ["Ta", 0.2573, 0.7671, 0.5176], ["O", 0.9999, 0.2866, 0.9562], ["O", 0.387, 0.3916, 0.887], ["O", 0.1293, 0.1824, 0.5751], ["Ta", 0.446, 0.0649, 0.6145], ["O", 0.1345, 0.6485, 0.8881], ["O", 0.8561, 0.86, 0.9066], ["O", 0.7078, 0.015, 0.9576], ["O", 0.5573, 0.3329, 0.8457], ["O", 0.2548, 0.597, 0.5045], ["O", 0.6783, 0.3421, 0.7611], ["O", 0.3848, 0.881, 0.4191], ["O", 0.4246, 0.8077, 0.5135], ["O", 0.3868, 0.1153, 0.8839], ["O", 0.8094, 0.4785, 0.9632], ["O", 0.1, 0.7168, 0.7338], ["Nb", 0.0005, 0.7725, 0.9006], ["O", 0.8895, 0.3674, 0.4245], ["Nb", 0.2017, 0.1066, 0.7645], ["O", 0.2591, 0.3561, 0.5251], ["O", 0.2206, 0.5035, 0.9493], ["Nb", 0.1557, 0.6275, 0.6205], ["Nb", 0.211, 0.8046, 0.7064], ["O", 0.211, 0.778, 0.4588], ["Ta", 0.261, 0.4426, 0.4776], ["O", 0.0706, 0.891, 0.6783], ["Nb", 0.7527, 0.9975, 0.458], ["Nb", 0.2465, 0.3124, 0.5862], ["Ta", 0.8034, 0.4891, 0.9071], ["Nb", 0.3393, 0.2681, 0.6922], ["O", 0.3622, 0.4401, 0.7194], ["O", 0.0007, 0.9466, 0.6022], ["O", 0.3153, 0.0286, 0.7995], ["Ta", 0.4764, 0.7734, 0.8947], ["O", 0.6336, 0.6244, 0.9873], ["O", 0.277, 0.9505, 0.7303], ["O", 0.5014, 0.0182, 0.5596], ["O", 0.3728, 0.3776, 0.9915], ["O", 0.6365, 0.5013, 0.8974], ["O", 0.604, 0.8924, 0.892], ["O", 0.2594, 0.3268, 0.6437], ["Nb", 0.6394, 0.7134, 0.7961], ["Ta", 0.5718, 0.8874, 0.5344], ["O", 0.6952, 0.5396, 0.8131], ["O", 0.5821, 0.0085, 0.4404], ["Nb", 0.5931, 0.2118, 0.7378], ["O", 0.349, 0.8756, 0.8817], ["O", 0.7494, 0.8252, 0.4421], ["Ta", 0.1353, 0.0061, 0.575], ["O", 0.102, 0.4762, 0.755], ["O", 0.4202, 0.4875, 0.4526], ["O", 0.5713, 0.6894, 0.8521], ["O", 0.52, 0.2903, 0.6934], ["O", 0.6449, 0.1472, 0.8887], ["Nb", 0.1114, 0.4071, 0.8051], ["O", 0.8774, 0.4358, 0.7195], ["Nb", 0.7399, 0.003, 0.8999], ["O", 0.3905, 0.2271, 0.5856], ["O", 0.3894, 0.6116, 0.8856], ["O", 0.9296, 0.3912, 0.8072], ["Nb", 0.5082, 0.4988, 0.8547]]}, "structure_after_r2scan": {"lattice_angstrom": [[10.88, 0.0, 0.0], [0.0, 10.88, 0.0], [0.0, 0.0, 33.34]], "sites_fractional": [["Si", 0.0186, 0.0319, 0.4042], ["Si", 0.2329, 0.222, 0.4045], ["Si", 0.0039, 0.4542, 0.4126], ["Si", 0.2574, 0.7857, 0.4099], ["Si", 0.4927, 0.9612, 0.4082], ["Si", 0.7832, 0.2663, 0.4064], ["Si", 0.5066, 0.5289, 0.4125], ["Si", 0.7216, 0.7233, 0.4066], ["Si", 0.1289, 0.3644, 0.364], ["Si", 0.3879, 0.1181, 0.3703], ["Si", 0.1199, 0.8801, 0.3667], ["Si", 0.3651, 0.6301, 0.3705], ["Si", 0.6235, 0.3793, 0.3737], ["Si", 0.8786, 0.1322, 0.362], ["Si", 0.625, 0.8622, 0.3631], ["Si", 0.8847, 0.614, 0.3752], ["Si", 0.0025, 0.2517, 0.3224], ["Si", 0.2537, 0.0018, 0.327], ["Si", 0.9963, 0.7453, 0.3288], ["Si", 0.2506, 0.5012, 0.327], ["Si", 0.5042, 0.2521, 0.329], ["Si", 0.7494, 0.9984, 0.3258], ["Si", 0.4911, 0.7443, 0.3251], ["Si", 0.7522, 0.4997, 0.3298], ["Si", 0.125, 0.125, 0.2855], ["Si", 0.375, 0.375, 0.2855], ["Si", 0.125, 0.625, 0.2855], ["Si", 0.375, 0.875, 0.2855], ["Si", 0.625, 0.125, 0.2855], ["Si", 0.875, 0.375, 0.2855], ["Si", 0.625, 0.625, 0.2855], ["Si", 0.875, 0.875, 0.2855], ["Si", 0.0, 0.0, 0.2447], ["Si", 0.25, 0.25, 0.2447], ["Si", 0.0, 0.5, 0.2447], ["Si", 0.25, 0.75, 0.2447], ["Si", 0.5, 0.0, 0.2447], ["Si", 0.75, 0.25, 0.2447], ["Si", 0.5, 0.5, 0.2447], ["Si", 0.75, 0.75, 0.2447], ["Si", 0.125, 0.375, 0.2039], ["Si", 0.375, 0.125, 0.2039], ["Si", 0.125, 0.875, 0.2039], ["Si", 0.375, 0.625, 0.2039], ["Si", 0.625, 0.375, 0.2039], ["Si", 0.875, 0.125, 0.2039], ["Si", 0.625, 0.875, 0.2039], ["Si", 0.875, 0.625, 0.2039], ["Si", 0.0, 0.25, 0.1632], ["Si", 0.25, 0.0, 0.1632], ["Si", 0.0, 0.75, 0.1632], ["Si", 0.25, 0.5, 0.1632], ["Si", 0.5, 0.25, 0.1632], ["Si", 0.75, 0.0, 0.1632], ["Si", 0.5, 0.75, 0.1632], ["Si", 0.75, 0.5, 0.1632], ["Si", 0.125, 0.125, 0.1224], ["Si", 0.375, 0.375, 0.1224], ["Si", 0.125, 0.625, 0.1224], ["Si", 0.375, 0.875, 0.1224], ["Si", 0.625, 0.125, 0.1224], ["Si", 0.875, 0.375, 0.1224], ["Si", 0.625, 0.625, 0.1224], ["Si", 0.875, 0.875, 0.1224], ["Si", 0.997, 0.0018, 0.0808], ["Si", 0.2505, 0.2523, 0.0823], ["Si", 0.9989, 0.5014, 0.0816], ["Si", 0.251, 0.7488, 0.0806], ["Si", 0.5013, 0.9991, 0.0812], ["Si", 0.7491, 0.2508, 0.0804], ["Si", 0.4981, 0.5013, 0.0802], ["Si", 0.7476, 0.7518, 0.0815], ["Si", 0.1236, 0.3774, 0.0416], ["Si", 0.3822, 0.1314, 0.042], ["Si", 0.1239, 0.8721, 0.0408], ["Si", 0.3728, 0.6268, 0.0372], ["Si", 0.6245, 0.3748, 0.039], ["Si", 0.8709, 0.128, 0.0381], ["Si", 0.6216, 0.8743, 0.0389], ["Si", 0.8756, 0.6275, 0.0412], ["Si", 0.0262, 0.2312, 0.0015], ["Si", 0.2338, 0.0243, 0.0073], ["Si", 0.9747, 0.7734, 0.0004], ["Si", 0.2639, 0.4776, 0.9996], ["Si", 0.4773, 0.275, 0.9979], ["Si", 0.7647, 0.98, 0.9991], ["Si", 0.524, 0.7261, 0.9973], ["Si", 0.7324, 0.5228, 0.0019], ["Nb", 0.6544, 0.9771, 0.6641], ["Ta", 0.4862, 0.9713, 0.7609], ["O", 0.7745, 0.7931, 0.7989], ["O", 0.5569, 0.9294, 0.7093], ["O", 0.396, 0.117, 0.6564], ["O", 0.1277, 0.1224, 0.9948], ["O", 0.515, 0.2361, 0.9523], ["O", 0.1494, 0.9299, 0.5235], ["O", 0.8829, 0.1143, 0.9114], ["O", 0.2112, 0.733, 0.5666], ["O", 0.0296, 0.1178, 0.8501], ["Ta", 0.4836, 0.2422, 0.8949], ["O", 0.2263, 0.1977, 0.7161], ["O", 0.2769, 0.2939, 0.4443], ["O", 0.8679, 0.6256, 0.8895], ["O", 0.2751, 0.4828, 0.8374], ["O", 0.725, 0.1023, 0.7004], ["O", 0.1286, 0.1227, 0.4192], ["O", 0.2079, 0.2438, 0.7964], ["O", 0.9243, 0.6059, 0.7665], ["O", 0.8061, 0.0129, 0.8423], ["O", 0.7348, 0.9881, 0.5077], ["Nb", 0.9638, 0.9914, 0.822], ["O", 0.2947, 0.9763, 0.597], ["O", 0.0705, 0.0289, 0.7733], ["Ta", 0.8467, 0.4566, 0.7749], ["O", 0.0107, 0.7206, 0.9563], ["Nb", 0.0008, 0.2283, 0.9018], ["O", 0.9288, 0.6952, 0.6876], ["O", 0.0128, 0.8483, 0.8443], ["O", 0.867, 0.3491, 0.8858], ["O", 0.6157, 0.629, 0.425], ["Ta", 0.2477, 0.0015, 0.9116], ["O", 0.9397, 0.9986, 0.4451], ["O", 0.5212, 0.905, 0.6322], ["Ta", 0.9602, 0.8208, 0.649], ["O", 0.6245, 0.106, 0.6266], ["O", 0.1025, 0.4747, 0.4503], ["Nb", 0.0237, 0.5693, 0.7149], ["O", 0.1109, 0.3764, 0.8774], ["O", 0.6255, 0.7761, 0.5359], ["O", 0.4817, 0.7679, 0.9518], ["O", 0.2227, 0.4873, 0.5915], ["O", 0.6236, 0.6187, 0.7423], ["O", 0.4456, 0.1592, 0.7375], ["O", 0.2994, 0.9819, 0.9644], ["Nb", 0.4587, 0.5666, 0.7407], ["O", 0.522, 0.8224, 0.7861], ["O", 0.4572, 0.5441, 0.7963], ["O", 0.7379, 0.164, 0.4399], ["O", 0.8735, 0.8798, 0.9916], ["O", 0.1186, 0.5516, 0.6681], ["O", 0.6192, 0.0694, 0.7743], ["Nb", 0.2156, 0.5051, 0.8976], ["O", 0.1167, 0.8947, 0.9114], ["O", 0.2755, 0.7329, 0.6489], ["O", 0.155, 0.1458, 0.9144], ["O", 0.7982, 0.889, 0.6506], ["O", 0.0126, 0.6949, 0.6133], ["O", 0.3772, 0.7018, 0.7222], ["Ta", 0.2412, 0.7731, 0.5101], ["O", 0.9992, 0.2856, 0.9565], ["O", 0.3792, 0.3898, 0.8997], ["O", 0.1438, 0.181, 0.5757], ["Ta", 0.4648, 0.0516, 0.6072], ["O", 0.1209, 0.6365, 0.8858], ["O", 0.8554, 0.8682, 0.9066], ["O", 0.7066, 0.0155, 0.9557], ["O", 0.5077, 0.3312, 0.8426], ["O", 0.2567, 0.6008, 0.5017], ["O", 0.718, 0.3314, 0.757], ["O", 0.3764, 0.8737, 0.4189], ["O", 0.3965, 0.8328, 0.5048], ["O", 0.3773, 0.1166, 0.8874], ["O", 0.7917, 0.4727, 0.9593], ["O", 0.136, 0.7167, 0.7342], ["Nb", 0.986, 0.7681, 0.9007], ["O", 0.8898, 0.3595, 0.4254], ["Nb", 0.2259, 0.0961, 0.7625], ["O", 0.2697, 0.3601, 0.5247], ["O", 0.2084, 0.5107, 0.9551], ["Nb", 0.1782, 0.6353, 0.6148], ["Nb", 0.2368, 0.8027, 0.7023], ["O", 0.1904, 0.7744, 0.4538], ["Ta", 0.2649, 0.4433, 0.4759], ["O", 0.0883, 0.8851, 0.6791], ["Nb", 0.7681, 0.9947, 0.4555], ["Nb", 0.2647, 0.3084, 0.5835], ["Ta", 0.7834, 0.4847, 0.9032], ["Nb", 0.3716, 0.2589, 0.6879], ["O", 0.3967, 0.4316, 0.7146], ["O", 0.0199, 0.9409, 0.6045], ["O", 0.3474, 0.0277, 0.7957], ["Ta", 0.4777, 0.7728, 0.8948], ["O", 0.6303, 0.6238, 0.9871], ["O", 0.3001, 0.9464, 0.7278], ["O", 0.5142, 0.014, 0.5526], ["O", 0.3695, 0.3758, 0.9909], ["O", 0.6159, 0.4764, 0.892], ["O", 0.6072, 0.8891, 0.889], ["O", 0.2857, 0.3202, 0.6412], ["Nb", 0.6525, 0.6942, 0.7981], ["Ta", 0.5622, 0.9036, 0.5135], ["O", 0.7308, 0.5323, 0.8112], ["O", 0.5679, 0.9725, 0.4519], ["Nb", 0.6283, 0.2057, 0.7323], ["O", 0.3499, 0.8747, 0.8828], ["O", 0.7628, 0.8219, 0.4414], ["Ta", 0.1455, 0.004, 0.5741], ["O", 0.1475, 0.4768, 0.7604], ["O", 0.4226, 0.4892, 0.4516], ["O", 0.5611, 0.6728, 0.852], ["O", 0.5533, 0.2828, 0.688], ["O", 0.6376, 0.1556, 0.8866], ["Nb", 0.147, 0.3977, 0.8078], ["O", 0.9212, 0.4314, 0.7197], ["Nb", 0.7321, 0.0142, 0.8975], ["O", 0.4049, 0.2195, 0.5813], ["O", 0.3788, 0.6145, 0.8916], ["O", 0.9665, 0.3806, 0.8069], ["Nb", 0.4678, 0.4958, 0.8536]]}, "definitions": "The barrier for holes is the channel's valence edge less the insulator's, and that for electrons is the insulator's conduction edge less the channel's. By our own rule, the glass's valence edge passes over one filled level for every 20 anions, which in oxides usually puts it 0.2 to 0.7 eV under the highest, and with nitrogen can put it further. Its conduction edge passes over up to as many empty levels that are spread over fewer than ten atoms.", "run_times": ["r²SCAN and HSE06 on the channel's crystal in our DFT code (8 atoms): 26 s on 16 vCPUs (Intel Xeon).", "melt, quench and vibrations of the glass with PET-MAD, 6 runs (98 atoms): 1,903 to 2,252 s each on 4 vCPUs (AMD EPYC).", "r²SCAN relaxation of the glass in our DFT code, 6 runs (98 atoms): 242 to 1,054 s each on 16 vCPUs (AMD EPYC, Intel Xeon).", "levels of the glass in our DFT code, once with HSE06 and twice with dielectric-dependent PBE0, 6 runs (98 atoms): 221 to 472 s each on 16 vCPUs (AMD EPYC, Intel Xeon).", "melt and quench of the insulator on the channel with PET-MAD, 10 runs (209 atoms): 807 to 1,215 s each on 16 vCPUs (AMD EPYC).", "r²SCAN relaxation of the stack in our DFT code, 10 runs (209 atoms): 118 to 696 s each on 16 vCPUs (AMD EPYC, Intel Xeon)."]}